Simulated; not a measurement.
{"formula": "BaMgAl", "space_group": "C2/m", "property": "electric field gradients and quadrupole couplings", "method": {"name": "r²SCAN", "program": "dft", "known_error": "In our tests on 74 crystals, none a known magnet or with a U, 83 quadrupole couplings lay typically 10% from the measured ones, but small ones can be far off, and in four salts with nearly degenerate d orbitals Fe's Mössbauer splittings were mostly 1.6 to 3 times too large."}, "notes": ["The gradients are for atoms at rest. Vzz is the tensor's principal value of largest size. A coupling is the size of eQVzz/h, for the isotope's tabulated quadrupole moment Q (Stone, IAEA, INDC(NDS)-0833, 2021).", "The gradients are those of the magnetic state, whose order, uneven filling of the orbitals or slight distortion can give a site a gradient or an asymmetry that the structure's symmetry forbids. Where it makes a site's atoms differ, the largest is given. An NQR line leaves out the hyperfine field of that order, which would split it."], "caution": "Some of these results are doubtful; see the notes after them.", "values": {"sites": {"Ba": {"Vzz_1e21_V_per_m2": 4.81, "asymmetry": 0.86, "isotope": "137Ba", "quadrupole_coupling_size_MHz": 27.4, "highest_NQR_line_MHz": 15.3}, "Mg": {"Vzz_1e21_V_per_m2": 0.71, "asymmetry": 0.98, "isotope": "25Mg", "quadrupole_coupling_size_MHz": 3.44, "highest_NQR_line_MHz": 0.912}, "Al": {"Vzz_1e21_V_per_m2": -0.9, "asymmetry": 0.73, "Vzz_axis": "along b", "isotope": "27Al", "quadrupole_coupling_size_MHz": 3.19, "highest_NQR_line_MHz": 0.882}}}, "structure": {"cell": {"a": 14.144, "b": 4.469, "c": 6.545, "beta": 99.4}, "sites": [["Ba", "4i", 0.1185, 0, 0.3439], ["Mg", "4i", 0.4085, 0, 0.1407], ["Al", "4i", 0.2251, 0, 0.8839]], "relaxed_in": "r²SCAN", "starting_structure": "a calculated one from the Alexandria database"}, "ground_state": {"method": "r²SCAN", "program": "dft", "energy_above_hull_meV_per_atom": 90, "magnetic_order": "ferromagnetic", "kind_of_order_is_decided_in_this_method": false}, "notes_on_the_results": {"notes": ["By Löwdin's projections, Al's p orbital along the axis of Vzz holds 0.86 electrons, and the two across it 0.93 each on average. These counts move charge from anions to cations, so they compare only between sites with like neighbours, and to about 0.03 electron. In our tests an imbalance of under 0.2 electron followed the gradient poorly.", "At Ba and Mg, a coarser mesh of k-points may change the gradient by up to a quarter, or by 0.04 × 10²¹ V/m² where it is small.", "Where the asymmetry is near 1, Vzz's sign and axis say little.", "The remaining notes are on the crystal's structure and ground state.", "The magnetic order is undecided, since the lowest states are too close to rank with confidence. DFT often gives a metal weak moments that the real one lacks, so this one's may not be real."]}, "run_times": {"this_property": ["r²SCAN single point with electric field gradients, 2 runs (6 atoms, spin-polarised): 39 s (960 k-points) and 2.8 min (2,160 k-points) on 16 vCPUs (Intel Xeon).", "r²SCAN single point (6 atoms, 540 k-points, spin-polarised): 37 s on 16 vCPUs (Intel Xeon).", "Together these used 65 vCPU-minutes."]}}